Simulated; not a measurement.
{"formula": "Fe3Si", "space_group": "Fm-3m", "property": "dilute substitutional solute", "of": {"solute": "B", "on_the_site_of": "Si"}, "method": {"name": "r²SCAN supercell, relaxed in a fixed cell and corrected for its strain", "program": "dft", "known_error": "In pure non-magnetic metals, plain r²SCAN missed 22 measured heats of solution by 0.13 eV on average and up to 0.5, 32 changes of volume by 0.6 Å³ and up to 3.8, with transition metals' the worst, and 18 bindings with a vacancy by 0.07 eV and up to 0.2, and all three heats at saturation were 0.3 to 0.7 eV too high; no compound was checked; no magnet was checked in this functional."}, "notes": ["One atom of B took the place of one of Si in a ferromagnetic supercell of 64 atoms that repeats every 9.7 Å, and the atoms were relaxed in the fixed cell.", "The remaining notes are on the crystal's structure and ground state.", "A real form can lie above another if it is made at high pressure or temperature. DFT can also misrank two forms, as r²SCAN puts rutile above anatase, and hcp Co above bcc.", "r²SCAN puts the magnetic metals Cr, Fe and Co too low in energy beside many of their compounds, so one that has been made can seem unstable, most of all where that element is among its competing phases.", "r²SCAN can give a metal moments that are too large, or that the real one lacks, and can choose the wrong order."], "structure": {"cell": {"a": 5.621}, "sites": [["Fe", "4a", 0, 0, 0], ["Fe", "8c", 0.25, 0.25, 0.25], ["Si", "4b", 0.5, 0.5, 0.5]], "relaxed_in": "r²SCAN", "starting_structure": "a measured one from the Crystallography Open Database"}, "values": {"replaces": "Si", "heat_of_solution_from_its_element_eV": 1.15, "chemical_potential_of_the_replaced_atom_for_that_heat_from_its_element_eV": -0.62, "heat_of_solution_at_saturation_eV": 1.93, "change_of_volume_Å3_per_solute_atom": -2.5, "solute_moment_μB": -0.1}, "ground_state": {"method": "r²SCAN", "program": "dft", "energy_above_hull_meV_per_atom": 15, "magnetic_order": "ferromagnetic"}, "notes_on_the_results": {"notes": ["Its heat of solution on Si is 1.15 eV, counted from α-rhombohedral B (space group R-3m). That is for the growth of the host that favours the solute most, with a chemical potential, counted from the element at 0 K, of −0.62 eV for Si, in equilibrium with solid Fe₅Si from Alexandria. At saturation the heat on Si is 1.93 eV, with chemical potentials, counted from the elements at 0 K, of −0.78 eV for B and −0.62 eV for Si, in equilibrium with solid Fe₅Si from Alexandria and solid Fe₆Si₂B (structure by analogy). That heat depends on how stable solid Fe₅Si and solid Fe₆Si₂B really are, for which only a predicted structure was used. The higher the heat at saturation, the less dissolves there. The other elements' sites weren't calculated, and may be cheaper.", "Relaxing moves the nearest atoms: 14 Fe by between 0.22 Å inwards and 0.10 Å outwards. The B ends 0.44 Å off the site, and as nearest neighbours has 14 Fe at 2.09 to 3.18 Å. By the cell's stress and the host's bulk modulus, each atom of B would shrink the crystal by 2.5 Å³, or 22% of a mean atom's volume. The B has a moment of 0.13 μB, against the host's. It changes the crystal's net moment by +1.60 μB.", "No site between the atoms was calculated, and B usually prefers one in a metal. The cell was relaxed again after the B had been pushed 0.3 Å off its place, so that no symmetry could hold it. That lowered the cell's energy by 0.07 eV for the lone B on Si, and the results above are for that form. A lower form may still have been missed. Zero-point motion and the entropy of vibrations are left out.", "The remaining notes are on the crystal's structure and ground state.", "The crystal lies 15 meV per atom above another structure of this formula, one from our own calculations in space group Pm-3n."]}, "run_times": {"this_property": ["Choice of a supercell: 3 s on 16 vCPUs (AMD EPYC).", "r²SCAN single point, 3 runs (4 atoms, 3,456 k-points, spin-polarised): 7 to 11 s each on 4 vCPUs (AMD EPYC), summing to 29 s.", "r²SCAN single point, 2 runs (64 atoms, 6×6×6 k-mesh, spin-polarised): 60 s to 14 min each on 16 vCPUs (AMD EPYC).", "r²SCAN relaxation in a fixed cell, 4 runs (64 atoms, 3×3×3 k-mesh, spin-polarised): from 37 s (5 steps) to 3.9 min (6 steps) on 16 vCPUs (AMD EPYC), summing to 8.9 min.", "Together these used 6.5 vCPU-hours.", "Its runs, timed or not, include those on the perfect crystal, but not any shared ones behind its elements' energies and its competing phases."]}}